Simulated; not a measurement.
{"formula": "SiO2", "space_group": "C2/c", "property": "refractive index and optical absorption", "method": {"name": "r²SCAN by independent particles, moved to HSE06's gap, without excitons, local fields, phonons or spin–orbit coupling", "program": "dft", "known_error": "In our tests on 54 crystals with direct gaps over 1.2 eV, it missed the refractive index measured below the gap by 3% on average, while Abbe numbers were about a quarter too high, and absorption near the edge was often only half the measured."}, "notes": ["The onsets share the error of HSE06's gap. In our tests on 19 crystals other than halides to which it gave over 6 eV, HSE06 missed the measured gap, mostly an edge of absorption, by 0.65 eV on average, and was usually too narrow.", "The remaining notes are on the crystal's structure and ground state.", "The gap in r²SCAN is typically 20 to 30% too narrow, by our tests."], "caution": "The crystal's structure or ground state is in some doubt; see the notes after the results.", "structure": {"cell": {"a": 13.871, "b": 4.958, "c": 17.311, "beta": 106.3}, "sites": [["Si", "8f", 0.0203, 0.086, 0.0922], ["Si", "8f", 0.0572, 0.4323, 0.8391], ["Si", "8f", 0.2407, 0.2089, 0.1956], ["O", "4a", 0, 0, 0], ["O", "4e", 0, 0.4567, 0.25], ["O", "8f", 0.0005, 0.1658, 0.6446], ["O", "8f", 0.0537, 0.3337, 0.4031], ["O", "8f", 0.1351, 0.1811, 0.1277], ["O", "8f", 0.1724, 0.3631, 0.846], ["O", "8f", 0.2456, 0.0155, 0.2717]], "relaxed_in": "r²SCAN", "starting_structure": "a calculated one from the Materials Project"}, "values": {"refractive_index_at_long_wavelengths": 1.43, "electronic_permittivity": 2.05, "refractive_index_at_589_nm": 1.44, "birefringence_at_long_wavelengths": 0.002, "birefringence_at_589_nm": 0.002, "abbe_number": 89, "onset_of_direct_absorption_at_1_per_μm_eV": 9.12, "onset_above_band_gap_eV": 1.64, "onset_of_direct_absorption_at_10_per_μm_eV": 9.56, "direct_absorption_at_589_nm_per_μm": 0, "efficiency_of_an_ideal_solar_cell_0.5_μm_thick_by_direct_absorption_percent": 0.0}, "measured": ["Measured on SiO2 (α-quartz, P3121): electronic permittivity 2.4.", "Measured on SiO2 (amorphous): electronic permittivity 2.13.", "Measured on SiO2 (quartz, P3121): refractive index 1.553 (at 589.3 nm, 293 K).", "Measured on SiO2 (amorphous, fused silica glass): refractive index 1.458 (at 589 nm).", "Measured on SiO2 (amorphous): refractive index 1.458 (visible).", "Measured on SiO2 (phase not stated): size of the birefringence 0.009.", "Measured on SiO2 (quartz (amethyst), P3121): size of the birefringence 0.009 (single crystal).", "Measured on SiO2 (quartz, P3121): size of the birefringence 0.009 (approximate value)."], "ground_state": {"method": "r²SCAN", "program": "dft", "energy_above_hull_meV_per_atom": 12, "magnetic_order": "none"}, "notes_on_the_results": {"notes": ["Every transition is moved up by 1.09 eV, which makes the least direct gap 7.69 eV, as in HSE06. The band gap in HSE06 is 7.48 eV, and without phonons nothing is absorbed between the two.", "The transition across r²SCAN's least direct gap, at Γ, is forbidden or nearly so: its Kane energy 2|p|²/m is under 0.01 eV. The first transition at that point whose mean Kane energy is 1 eV or more lies 1.48 eV higher.", "Direct absorption that is under 1 per μm, but can still matter in a thick piece, begins at the least direct gap of 7.69 eV.", "Some polarisation reaches 1 per μm at 9.06 eV, and at 9.15 eV all of them do, a spread of 0.09 eV. The first polarisation lies at 3° from c and the last at 47° from c, 44° apart.", "Up to 15 eV, the mean ε₂, smoothed by 0.1 eV, has a peak of 2.5 at 12.1 eV.", "The remaining notes are on the crystal's structure and ground state.", "The crystal's relaxation began in space group P2_1/c with 72 atoms in the primitive cell, and ended within 0.03 Å of the higher symmetry of space group C2/c.", "The crystal lies 12 meV per atom above another structure of this formula, a measured one (COD 9005017) in space group P3_221."]}, "run_times": {"this_property": ["HSE06 single point with band energies (36 atoms, 12 k-points, bands at 3 k-points): 23 s on 16 vCPUs (AMD EPYC).", "r²SCAN single point with independent-particle optics (36 atoms, 36 k-points, 230 bands, k·p interpolation between the k-points): 36 s on 16 vCPUs (AMD EPYC).", "r²SCAN single point with independent-particle optics (36 atoms, 36 k-points, 1 k-point for the optics, 86 empty bands): 15 s on 16 vCPUs (AMD EPYC).", "Together these used 20 vCPU-minutes."]}}